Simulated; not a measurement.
{"formula": "AgAlSnS4", "space_group": "Imma", "property": "Seebeck coefficient against doping and temperature", "of": {"carriers": "electrons"}, "method": {"name": "Boltzmann equation at a constant relaxation time, on r²SCAN's bands with spin–orbit coupling", "program": "The DFT code and BoltzTraP2 26.3.1", "known_error": "In our tests on 18 doped crystals with gaps under 1 eV in r²SCAN, it missed 76 measured coefficients by 24 μV/K in the median, and nine in ten by under 100."}, "notes": ["BoltzTraP2 interpolated the bands from 416 k-points that symmetry leaves distinct, and misses further points near the edges by about 5 meV.", "Each mass is that of one parabolic band with as many electrons and the same conductivity or Seebeck coefficient. Those are of the electrons alone, and count the undoped crystal's own among them.", "The values without an axis are for grains of all orientations side by side.", "While one sign of carrier conducts, the coefficient depends on how the relaxation time changes with energy, and not on its length. The second set of values has scattering in proportion to the density of states, which in doped crystals missed measurements by more, nearly always falling short, and sometimes had the wrong sign.", "Doping only moves the Fermi level in the static crystal's bands, which is crude at 10²¹ per cm³. Phonon drag and polarons are left out, and whether the crystal can be so doped or so heated isn't calculated.", "The remaining notes are on the crystal's structure and ground state.", "r²SCAN puts Cu's and Ag's filled d levels too high, so such a compound's gap is typically 0.6 to 1.1 eV too narrow, and can close."], "caution": "Some of these results are doubtful; see the notes after them.", "values": {"net_doping_per_cm3": [1e+18, 1e+19, 1e+20, 1e+21], "seebeck_coefficient_microvolt_per_K": {"300 K": [-310, -135, -38, null], "600 K": [-406, -217, -86, null], "900 K": [-384, -284, -141, null]}, "seebeck_coefficient_with_scattering_by_density_of_states_microvolt_per_K": {"300 K": [-254, -89, -4, null], "600 K": [-342, -156, -14, null], "900 K": [-374, -204, -40, null]}, "seebeck_coefficient_by_axis_microvolt_per_K": {"a": {"300 K": [-308, -133, -39, null], "600 K": [-403, -215, -85, null], "900 K": [-381, -281, -136, null]}, "b": {"300 K": [-315, -141, -38, null], "600 K": [-412, -223, -85, null], "900 K": [-392, -288, -140, null]}, "c": {"300 K": [-309, -132, -37, null], "600 K": [-403, -214, -88, null], "900 K": [-379, -285, -148, null]}}, "conductivity_over_relaxation_time_1e18_per_ohm_m_s": {"300 K": [0.11, 1.0, 7.4, null], "600 K": [0.096, 0.92, 6.8, null], "900 K": [0.11, 0.79, 6.2, null]}, "conductivity_over_relaxation_time_by_axis_1e18_per_ohm_m_s": {"a": {"300 K": [0.12, 1.1, 7.9, null], "600 K": [0.11, 1.0, 7.3, null], "900 K": [0.12, 0.85, 6.5, null]}, "b": {"300 K": [0.093, 0.9, 7.1, null], "600 K": [0.086, 0.83, 6.5, null], "900 K": [0.1, 0.73, 5.8, null]}, "c": {"300 K": [0.11, 1.1, 7.1, null], "600 K": [0.097, 0.93, 6.7, null], "900 K": [0.11, 0.79, 6.1, null]}}, "undoped_seebeck_coefficient_microvolt_per_K": {"600 K": -362, "900 K": -250}, "undoped_seebeck_coefficient_with_scattering_by_density_of_states_microvolt_per_K": {"600 K": -680, "900 K": -434}, "undoped_seebeck_coefficient_by_axis_microvolt_per_K": {"a": {"600 K": -365, "900 K": -250}, "b": {"600 K": -399, "900 K": -267}, "c": {"600 K": -327, "900 K": -237}}, "undoped_conductivity_over_relaxation_time_1e18_per_ohm_m_s": {"600 K": 0.0022, "900 K": 0.063}, "undoped_conductivity_over_relaxation_time_by_axis_1e18_per_ohm_m_s": {"a": {"600 K": 0.0024, "900 K": 0.068}, "b": {"600 K": 0.0019, "900 K": 0.056}, "c": {"600 K": 0.0023, "900 K": 0.064}}, "undoped_carriers_of_each_sign_per_cm3": {"600 K": 1.8e+16, "900 K": 6.2e+17}, "fermi_level_above_the_conduction_band_bottom_eV": {"300 K": [-0.02, 0.06, 0.26, null], "600 K": [-0.11, 0.02, 0.24, null], "900 K": [-0.21, -0.04, 0.2, null]}, "conductivity_mass_in_electron_masses": {"300 K": [0.26, 0.27, 0.38, null], "600 K": [0.29, 0.31, 0.41, null], "900 K": [0.35, 0.36, 0.46, null]}, "seebeck_mass_in_electron_masses": {"300 K": [0.24, 0.24, 0.27, null], "600 K": [0.25, 0.26, 0.33, null], "900 K": [0.29, 0.3, 0.4, null]}, "highest_power_factor_over_relaxation_time_1e10_W_per_m_K2_s": {"300 K": 4.3, "600 K": 15, "900 K": 28}, "doping_at_that_power_factor_per_cm3": {"300 K": 6e+20, "600 K": 7e+20, "900 K": 7e+20}, "seebeck_coefficient_at_that_power_factor_microvolt_per_K": {"300 K": -42, "600 K": -75, "900 K": -99}, "with_a_coefficient_of_at_least_100_microvolt_per_K": {"highest_power_factor_over_relaxation_time_1e10_W_per_m_K2_s": {"300 K": 1.9, "600 K": 5.1, "900 K": 28}, "doping_at_that_power_factor_per_cm3": {"300 K": 1e+19, "600 K": 3e+19, "900 K": 7e+20}, "seebeck_coefficient_at_that_power_factor_microvolt_per_K": {"300 K": -135, "600 K": -134, "900 K": -100}}, "gap_of_these_bands_eV": 0.88}, "structure": {"cell": {"a": 7.29, "b": 7.561, "c": 10.482}, "sites": [["Ag", "4e", 0, 0.25, 0.6427], ["Al", "4c", 0.25, 0.25, 0.25], ["Sn", "4a", 0, 0, 0], ["S", "8h", 0, 0.0339, 0.243], ["S", "8i", 0.24, 0.25, 0.015]], "relaxed_in": "r²SCAN", "starting_structure": "a calculated one from the Alexandria database"}, "ground_state": {"method": "r²SCAN", "program": "dft", "energy_above_hull_meV_per_atom": 17, "magnetic_order": "none"}, "notes_on_the_results": {"notes": ["The undoped crystal's own electrons and holes change the coefficient by 10 μV/K or more up to 10¹⁸ per cm³ at 900 K, and the second set's often at heavier doping and lower temperature too. Those values hang on the gap, and on giving electrons and holes the same relaxation time. r²SCAN usually makes a gap too narrow. HSE06 gives these bands a gap of 1.41 eV.", "The bands have a gap of 0.88 eV, against a gap of 0.88 eV without spin–orbit coupling.", "Within 0.3 eV of their bottom, the conduction bands have minima at Γ (one valley).", "The undoped values hang on the gap, and the coefficient above all on the assumption that electrons and holes have the same relaxation time. At 600 K they hold only for a perfect crystal, since a real one's defects can outnumber so few carriers. At 600 K the coefficient can be tens of μV/K off, since the sums count no state over 18 kT from the Fermi level. At 300 K the gap is too wide for the sums to give them.", "A null Seebeck coefficient at one doping is where the Fermi level would lie over 0.5 eV beyond the gap, which wasn't calculated.", "The highest power factor is sought among the dopings of 10¹⁷ to 10²¹ per cm³ that give the coefficient the carriers' own sign, and leave the Fermi level within 0.5 eV of the gap. At 300, 600 and 900 K it is still rising at one of those limits. At 300, 600 and 900 K its coefficient is under 100 μV/K in size, so the carriers' own conduction of heat would leave a poor thermoelectric."]}, "run_times": {"this_property": ["r²SCAN+SOC single point with band energies, 3 runs (14 atoms, 4×4×4 k-mesh): from 16 s (bands at 27 k-points) to 72 s (bands at 258 k-points) on 16 vCPUs (AMD EPYC), summing to 2.4 min.", "BoltzTraP2, band interpolation and Boltzmann transport (14 atoms, 12 bands, 416 irreducible k-points): 6 s on 4 vCPUs (AMD EPYC).", "BoltzTraP2, band interpolation and search for valleys (14 atoms, 12 bands, 416 irreducible k-points): 4 s on 4 vCPUs (AMD EPYC).", "Together these used 38 vCPU-minutes."]}}